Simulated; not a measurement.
{"formula": "CaSc2O4", "space_group": "Cmcm", "property": "effective masses", "method": {"name": "r²SCAN without spin–orbit coupling or phonons, as the bare bands' conductivity masses, averaged over each edge's carriers at 300 K", "program": "The DFT code and BoltzTraP2 26.3.1", "known_error": "In our tests against HSE06 with spin–orbit coupling, r²SCAN's mean masses were 8% off for the electrons of 12 semiconductors and 13% off for the holes of nine, which were mostly too light."}, "notes": ["A carrier's mass is the harmonic mean over directions.", "The distance to the next band is the least at one k-point, among the states within 0.1 eV of the edge.", "Coordinates of k are in the reciprocal axes of the conventional cell.", "The remaining notes are on the crystal's structure and ground state.", "The gap in r²SCAN is typically 20 to 30% too narrow, by our tests."], "values": {"electron_mass_mₑ": 0.9, "electron_masses_by_direction_mₑ": {"along a": 0.57, "along b": 0.96, "along c": 1.9}, "electron_density_of_states_mass_mₑ": 1.0, "effective_density_of_conduction_states_at_300_K_per_cm3": 2.5e+19, "conduction_bottom_at": "zone-boundary point k = (0, 1, 0)", "distance_to_the_next_conduction_band_eV": 0.18, "hole_mass_mₑ": 1.9, "hole_masses_by_direction_mₑ": {"along c": 0.77, "along b": 6.0, "along a": 8.4}, "hole_density_of_states_mass_mₑ": 3.7, "effective_density_of_valence_states_at_300_K_per_cm3": 1.8e+20, "valence_top_at": "Γ", "distance_to_the_next_valence_band_eV": 0.12}, "structure": {"cell": {"a": 3.111, "b": 10.277, "c": 10.363}, "sites": [["Ca", "4c", 0, 0.1121, 0.25], ["Sc", "8f", 0, 0.3663, 0.0724], ["O", "4a", 0, 0, 0], ["O", "4c", 0, 0.4505, 0.25], ["O", "8f", 0, 0.2657, 0.61]], "relaxed_in": "r²SCAN", "starting_structure": "a calculated one from the Alexandria database"}, "ground_state": {"method": "r²SCAN", "program": "dft", "energy_above_hull_meV_per_atom": 16, "magnetic_order": "none"}, "notes_on_the_results": {"notes": ["The remaining notes are on the crystal's structure and ground state.", "The crystal lies 16 meV per atom above another structure of this formula, a measured one (COD 1528585) in space group Pnma."]}, "run_times": {"this_property": ["r²SCAN single point with band energies, 2 runs (14 atoms, 80 k-points): 12 s (bands at 21 k-points) and 17 s (bands at 68 k-points) on 4 vCPUs (AMD EPYC).", "r²SCAN single point with band energies, 4 runs (14 atoms, 80 k-points): from 7 s (bands at 253 k-points) to 18 s (bands at 283 k-points) on 16 vCPUs (AMD EPYC), summing to 46 s.", "BoltzTraP2, band interpolation and Boltzmann transport (14 atoms, 7 bands, 585 irreducible k-points): 27 s on 4 vCPUs (AMD EPYC).", "Together these used 16 vCPU-minutes."]}}